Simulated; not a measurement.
{"formula": "Sr3CuGe2", "space_group": "Pnma", "property": "plasma frequency and Fermi velocity", "method": {"name": "r²SCAN", "program": "The DFT code and BoltzTraP2 26.3.1", "known_error": "In our tests on 28 metals, its plasma frequencies missed the measured ones by 13% in the median and were mostly too high, most of all in the magnets Fe and FeSn, at 1.7 and 2.6 times the measured."}, "notes": ["BoltzTraP2 interpolated the bands from 2584 irreducible k-points. The sums over the Fermi surface are at 300 K, without spin–orbit coupling. The plasma frequency is Drude's, unscreened. All electrons are taken to have one mean free path λ, which isn't calculated. Correlations that make electrons heavier are left out."], "caution": "Some of these results are doubtful; see the notes after them.", "values": {"plasma_frequency_eV": 1.84, "rms_fermi_velocity_1e5_m_per_s": 2.47, "resistivity_times_mean_free_path_1e-16_ohm_m2": 41.3, "lowest_plasma_frequency_eV": 0.63, "highest_plasma_frequency_eV": 3.03, "resistivity_times_mean_free_path_along_best_axis_1e-16_ohm_m2": 16.3, "resistivity_times_mean_free_path_along_worst_axis_1e-16_ohm_m2": 217}, "structure": {"cell": {"a": 12.519, "b": 4.317, "c": 12.893}, "sites": [["Sr", "4c", 0.0599, 0.25, 0.1254], ["Sr", "4c", 0.2051, 0.25, 0.8021], ["Sr", "4c", 0.3846, 0.25, 0.0548], ["Cu", "4c", 0.1308, 0.25, 0.3705], ["Ge", "4c", 0.2982, 0.25, 0.4824], ["Ge", "4c", 0.4631, 0.25, 0.8162]], "relaxed_in": "r²SCAN", "starting_structure": "a calculated one from the Alexandria database"}, "ground_state": {"method": "r²SCAN", "program": "dft", "energy_above_hull_meV_per_atom": 46, "magnetic_order": "none"}, "notes_on_the_results": {"notes": ["The plasma frequency is 3.03 eV along b, 0.75 along a and 0.63 along c, with a root mean square of 1.84. On their own k-mesh, these sums have 0.62 states per eV and atom at the Fermi level.", "The resistivity times λ is 16.3 × 10⁻¹⁶ Ω m² along b, 150 along a and 217 along c, with a harmonic mean of 41.3.", "Its free electrons move almost only along one direction. Such a metal often opens a gap by a Peierls distortion, which needs a larger cell or less symmetry than the relaxation allows."]}, "run_times": {"this_property": ["r²SCAN single point with band energies, 14 runs (24 atoms, 84 k-points): from 13 s (bands at 28 k-points) to 4.8 min (bands at 862 k-points) on 16 vCPUs, summing to 33 min.", "BoltzTraP2, band interpolation and Boltzmann transport, 6 runs (24 atoms): from 3 s (14 bands, 166 irreducible k-points) to 50 s (14 bands, 2,584 irreducible k-points) on 4 vCPUs (AMD EPYC), summing to 73 s.", "Together these used 8.8 vCPU-hours."]}}